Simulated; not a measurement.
{"formula": "FeCo2Ni", "space_group": "Cmme", "property": "band gap", "method": {"name": "HSE06, without phonons or spin–orbit coupling", "program": "dft", "known_error": "In our tests HSE06 closed several narrow gaps, of up to 0.3 eV, and an optical one of 0.75 eV. A zero can also be false where the real crystal has a lower symmetry."}, "notes": ["The remaining notes are on the crystal's structure and ground state.", "r²SCAN puts the magnetic metals Cr, Fe and Co too low in energy beside many of their compounds, so one that has been made can seem unstable, most of all where that element is among its competing phases.", "r²SCAN can give a metal moments that are too large, or that the real one lacks, and can choose the wrong order."], "caution": "The crystal's structure or ground state is in some doubt; see the notes after the results.", "structure": {"cell": {"a": 4.99, "b": 6.993, "c": 5.039}, "sites": [["Fe", "4g", 0, 0.25, 0.2581], ["Co", "4a", 0.25, 0, 0], ["Co", "4g", 0, 0.25, 0.7584], ["Ni", "4b", 0.25, 0, 0.5]], "relaxed_in": "r²SCAN", "starting_structure": "a calculated one from the Alexandria database"}, "values": {"band_gap_eV": 0.0}, "ground_state": {"method": "r²SCAN", "program": "dft", "energy_above_hull_meV_per_atom": 84, "band_gap_eV": 0.0, "magnetic_order": "ferromagnetic"}, "notes_on_the_results": {"notes": ["Neither spin has a gap at the Fermi level in HSE06.", "The remaining notes are on the crystal's structure and ground state.", "Another structure of this formula, one from Alexandria in space group P4/mmm, lies 18 meV per atom below the crystal."]}, "run_times": {"this_property": ["HSE06 single point with band energies (8 atoms, 216 k-points, bands at 11 k-points, spin-polarised): 54 min on 16 vCPUs (Intel Xeon).", "HSE06 single point (8 atoms, 216 k-points, spin-polarised): 5.5 min on 16 vCPUs (Intel Xeon).", "Together these used 16 vCPU-hours."]}}